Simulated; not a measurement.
{"material": "amorphous Ag₂₀Te₆₆Se₁₄", "family": "selector and phase-change alloys", "design": {"base": "Te", "second": "Se", "second_percent": 14, "third": "Ag", "third_percent": 20, "fourth": null, "fourth_percent": 0}, "nominal_atomic_percent": {"Ag": 20.0, "Se": 14.0, "Te": 66.0}, "method": "One cell of this glass, which learned potentials quenched from the melt and DFT then relaxed. One cell's values scatter about the glass's. The melts were cooled under a load, which was chosen to bring six trial glasses near their measured densities. So fast a quench leaves more disorder than a real glass has, and the composition may really crystallise or unmix. VASP then calculated the cells in r²SCAN+rVV10 at one k-point, without spin. A cell counts as relaxed if no force is over 0.15 eV/Å. A learned potential proposes how the ions follow a strain or a field, and directions in which it slides are pinned. That can leave one cell's modulus a fifth too high. The moduli are Voigt's averages, an upper bound. Neighbours are counted within 0.4 Å of the sum of their covalent radii but not across four-membered rings, and their means are over the atoms. The mean bond length averages each kind of bond's median. The formation energy is from the elements' crystals and molecules, whose runs had their own cutoff and k-meshes, with no correction. The electrons' responses are plain r²SCAN's. The spectrum is of independent electrons on a finer mesh, with the empty bands raised by HSE06's shift. Tauc's line is fitted where α is 100,000 to 400,000 per cm. The index is at 1550 nm, from that spectrum alone. The index leaves out the defects' absorption, below the Tauc gap or under 0.25 eV in r²SCAN. A nearly gapless cell's index can be a fifth from the others'.", "check_against_measurements": {"summary": "Against measurements on chalcogenide films and glasses, this method's mean error, and its root-mean-square error in a change, were: density 3% low and 4% (32 cases, and 1 with no value); Young's modulus 14% low and 20% (32 cases); index 7% high and 11% (18 cases); dielectric constant κ 4% high and 24% (8 cases, and 2 with no value); Tauc gap 22% low and 29% (27 cases). Over amorphous materials of all sorts, they were 1% high and 2% for 50 bond lengths, and 1% high and 13% for 53 coordination numbers. Between like materials the Tauc gap did no better than predicting no change. There were too few cases to judge dielectric constant κ. No formation energy or thermal conductivity was compared.", "properties": {"density": {"bar": "met", "least_change_taken_as_resolved": "10%"}, "Young's modulus": {"bar": "missed, with an error in a change of 20%, against a bar of 13% and 44% for predicting no change", "least_change_taken_as_resolved": "22%"}, "refractive index": {"bar": "missed, with an error in a change of 11%, against a bar of 3.5% and 22% for predicting no change", "least_change_taken_as_resolved": "13%"}, "mean bond length": {"bar": "missed, with an error in a change of 2.7% among films, against a bar of 2% and 22% for predicting no change", "least_change_taken_as_resolved": "4%"}, "mean coordination number": {"bar": "missed, with an error in a change of 13% (15% among films), against a bar of 10% and 69% for predicting no change", "least_change_taken_as_resolved": "17%"}}, "failed": {"Tauc gap, between like materials": "an error in a change of 29%, against a bar of 9% and 24% for predicting no change"}}, "atoms_in_the_cell": {"Ag": 20, "Se": 14, "Te": 66}, "density_g_per_cm3": 6.271, "youngs_modulus_gpa": 27.96, "mean_coordination": 3.22, "mean_bond_length_angstrom": 2.797, "formation_energy_ev_per_atom": 0.053, "bulk_modulus_gpa": 25.017, "shear_modulus_gpa": 10.641, "failures": [], "structure_from_the_learned_potential": {"cubic_cell_side_angstrom": 14.37, "positions_angstrom": {"Ag": [[8.795, 10.902, 2.806], [4.623, 10.114, 9.789], [6.336, 5.987, 5.289], [1.241, 9.222, 6.316], [9.59, 5.79, 12.993], [11.556, 3.069, 1.398], [2.306, 5.105, 3.441], [7.993, 7.896, 2.435], [4.474, 10.994, 12.727], [0.641, 3.861, 5.554], [2.775, 14.002, 10.362], [5.276, 2.953, 0.914], [12.249, 9.144, 3.556], [0.022, 13.071, 11.205], [7.597, 3.394, 5.757], [3.13, 0.723, 3.298], [3.608, 5.918, 10.046], [11.853, 3.985, 8.284], [0.585, 13.868, 4.74], [13.844, 6.552, 11.23]], "Se": [[5.485, 2.418, 7.461], [12.18, 13.614, 2.128], [5.504, 14.243, 2.497], [3.006, 12.064, 8.647], [12.711, 0.633, 9.949], [0.985, 7.047, 2.367], [7.633, 6.685, 10.816], [6.715, 11.661, 9.219], [13.585, 5.343, 13.665], [3.844, 8.738, 7.129], [14.1, 4.312, 9.633], [9.863, 13.915, 9.908], [10.502, 9.287, 1.583], [7.125, 11.311, 0.658]], "Te": [[2.064, 7.175, 12.024], [11.509, 5.828, 0.733], [10.732, 11.156, 9.069], [11.357, 10.926, 14.179], [7.509, 13.73, 4.939], [6.269, 10.021, 6.193], [1.679, 0.15, 12.846], [4.701, 3.876, 11.545], [6.414, 12.631, 11.616], [9.715, 13.654, 12.421], [13.955, 2.989, 2.944], [12.423, 14.086, 13.135], [9.592, 8.032, 4.705], [14.334, 10.865, 2.49], [2.874, 12.232, 4.599], [0.517, 2.016, 10.386], [12.069, 13.592, 4.729], [9.228, 4.683, 7.622], [7.24, 1.094, 8.893], [5.222, 0.86, 11.228], [7.76, 4.202, 10.07], [8.595, 10.094, 10.407], [7.05, 4.733, 14.006], [7.627, 8.939, 14.178], [1.858, 9.193, 3.661], [9.127, 1.862, 1.66], [13.114, 5.848, 6.301], [2.235, 4.159, 12.87], [0.707, 1.366, 6.78], [12.262, 1.318, 7.439], [5.084, 8.286, 13.166], [8.302, 2.095, 13.229], [6.054, 3.881, 3.565], [3.63, 6.509, 5.786], [5.38, 8.418, 3.215], [3.04, 1.871, 8.45], [4.229, 6.973, 1.147], [5.661, 7.539, 9.289], [10.522, 3.393, 11.712], [8.816, 11.319, 5.492], [12.435, 10.856, 5.756], [5.6, 0.39, 14.264], [2.213, 9.921, 11.214], [1.225, 10.428, 0.01], [7.671, 7.674, 6.959], [11.499, 8.623, 7.846], [11.368, 6.67, 9.959], [2.174, 5.173, 7.841], [3.478, 3.056, 4.79], [10.512, 8.294, 12.035], [13.172, 9.174, 12.959], [11.489, 2.301, 4.303], [8.96, 1.055, 6.518], [4.443, 13.053, 6.725], [10.309, 5.261, 4.705], [8.433, 5.105, 2.061], [0.35, 7.336, 8.079], [9.644, 13.435, 1.528], [2.59, 3.4, 1.128], [12.825, 2.675, 13.318], [12.951, 6.44, 3.357], [3.062, 12.712, 0.07], [13.996, 10.646, 10.038], [0.63, 0.53, 2.118], [5.217, 11.525, 2.663], [0.422, 11.631, 7.366]]}}, "structure_relaxed_by_dft": {"cubic_cell_side_angstrom": 14.572, "positions_angstrom": {"Ag": [[8.953, 11.019, 2.956], [4.637, 10.377, 9.685], [6.295, 6.145, 5.47], [1.213, 9.27, 6.324], [9.84, 5.696, 13.204], [11.863, 3.235, 1.184], [1.944, 4.434, 3.301], [8.069, 8.018, 2.785], [4.616, 11.282, 13.09], [14.512, 3.759, 5.831], [3.499, 13.61, 10.892], [5.31, 3.22, 1.153], [12.336, 8.955, 3.657], [14.069, 12.789, 11.439], [7.957, 3.815, 6.041], [3.236, 0.447, 2.979], [3.528, 6.127, 10.068], [12.513, 3.821, 8.246], [0.325, 13.828, 4.67], [14.213, 6.725, 11.322]], "Se": [[5.991, 3.564, 8.041], [12.161, 13.559, 2.366], [5.683, 14.31, 2.154], [3.06, 12.395, 8.555], [13.377, 0.521, 10.082], [1.076, 6.809, 2.538], [7.656, 7.093, 10.989], [6.696, 12.085, 9.432], [13.818, 5.279, 13.679], [3.831, 8.648, 7.142], [14.482, 4.168, 9.975], [9.833, 14.383, 10.272], [10.579, 9.379, 1.701], [7.279, 11.44, 0.734]], "Te": [[2.172, 7.459, 12.123], [11.907, 6.031, 0.633], [10.788, 12.048, 9.563], [11.768, 11.076, 0.132], [7.556, 14.146, 5.111], [6.236, 10.172, 6.238], [1.585, 14.257, 12.754], [5.072, 4.52, 11.77], [6.129, 13.201, 11.818], [9.684, 13.934, 12.82], [13.964, 2.894, 3.032], [12.457, 14.116, 13.355], [9.816, 8.021, 4.936], [14.307, 10.551, 2.282], [2.657, 12.268, 4.319], [0.94, 1.841, 10.261], [12.091, 13.418, 4.939], [9.79, 4.797, 7.992], [7.149, 1.527, 9.188], [4.955, 1.744, 11.292], [8.101, 4.634, 10.318], [8.539, 10.493, 10.11], [7.218, 4.851, 14.305], [7.79, 9.046, 0.033], [1.825, 9.262, 3.665], [9.568, 2.049, 2.033], [12.986, 5.984, 6.509], [2.522, 4.375, 13.063], [0.706, 1.231, 6.594], [12.694, 1.103, 7.562], [5.252, 8.572, 13.442], [8.433, 2.164, 13.523], [6.456, 4.055, 3.668], [3.541, 6.449, 5.825], [5.436, 8.636, 3.314], [3.766, 2.357, 7.403], [4.263, 7.263, 1.143], [5.626, 7.785, 9.271], [10.754, 3.309, 12.0], [8.687, 11.647, 5.59], [12.671, 10.739, 5.827], [5.637, 0.722, 14.239], [2.389, 10.2, 11.349], [1.251, 10.211, 14.494], [7.725, 7.851, 7.064], [11.781, 9.227, 8.356], [11.72, 7.022, 10.191], [2.081, 5.118, 7.946], [3.739, 2.744, 4.606], [10.47, 8.31, 12.272], [13.074, 9.246, 13.037], [11.208, 2.091, 4.495], [9.014, 1.244, 6.736], [4.354, 13.03, 6.394], [10.328, 5.21, 4.846], [8.647, 5.26, 2.166], [0.332, 7.344, 8.079], [9.666, 13.736, 1.791], [2.582, 2.995, 0.909], [13.113, 2.62, 13.368], [13.27, 6.338, 3.365], [2.685, 12.599, 0.183], [14.327, 10.487, 9.976], [0.548, 0.487, 2.167], [5.208, 11.529, 2.507], [0.459, 11.716, 7.407]]}}, "run_times": ["melt and quench on the learned potential PET-MAD-S 1.6 (with VASP's single points, to correct its pressure), 6 runs (100 atoms): 4,189 to 9,545 s each on 4 vCPUs (AMD EPYC).", "r²SCAN+rVV10 relaxation in VASP, 6 runs (100 atoms): 935 to 3,792 s each on 16 vCPUs (AMD EPYC, Intel Xeon).", "a step, with no result, 4 runs: 138 to 170 s each on 16 vCPUs (AMD EPYC).", "r²SCAN+rVV10 elastic constants in VASP, 6 runs (100 atoms): 1,488 to 2,141 s each on 16 vCPUs (AMD EPYC).", "HSE06 levels in VASP, 4 runs (100 atoms): 335 to 390 s each on 16 vCPUs (AMD EPYC, Intel Xeon).", "r²SCAN optical spectrum in VASP, 4 runs (100 atoms): 627 to 1,336 s each on 16 vCPUs (AMD EPYC, Intel Xeon)."]}